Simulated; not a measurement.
{"formula": "Ba8Rh3S", "space_group": "R-3m", "property": "orbital make-up of the electronic states", "method": {"name": "r²SCAN+rVV10, with Löwdin's projections of the states", "program": "our DFT code", "known_error": "In our tests on 61 crystals, our DFT code and VASP agreed within 0.05 eV on a centre and 1 point on a share nine times in ten, but another choice of orbitals often changes a share by 10 to 60% of itself, and typically moves a centre by 0.1 eV, or by 0.3 for an early metal's d and 0.7 for a metal's p."}, "notes": ["Our DFT code projects the states on free atoms' orbitals, made orthogonal by Löwdin's method, and our own script averages over energy, so counts and shares are approximate.", "A shell's centre is the mean energy of the middle 80% of its filled states, over all its element's atoms, and its marks are the means around their 10% and 90% points. Its count includes its share of the bonds, so a formally empty shell has one too.", "Energies are from the Fermi level, and states are counted down to −12 eV, or −17 for Ba 5p and S 3p. A shell may have gaps between its marks, so its centre is a mean and needn't be a level. Weight in a distant band can pull a mark far out, and the centre too.", "Densities of states are of both spins, and are converged to about 5%, except beside narrow peaks and in dips. Those at the Fermi level are averaged over about 0.1 eV, so beside a steep edge they take in its tail.", "The rest of the states lies in shells that aren't named, such as most elements' outer s, or in no orbital, as between the atoms. Most metals' empty p shells aren't projected on, so their neighbours' counts and shares take in part of that weight.", "The empty d shell of Ba is projected on for the shares, and not for the counts.", "The d shell of Ba is wide enough to take in part of the neighbours' states, so its weight at the Fermi level can be too high.", "These states are calculated without spin–orbit coupling, which would split Ba 5p.", "The remaining notes are on the crystal's structure and ground state.", "r²SCAN+rVV10 can give a metal moments that are too large, or that the real one lacks, and can choose the wrong order."], "structure": {"cell": {"a": 9.02, "c": 21.919}, "sites": [["Ba", "6c", 0, 0, 0.2443], ["Ba", "18h", 0.1616, 0.8384, 0.0938], ["Rh", "9d", 0.5, 0, 0.5], ["S", "3b", 0, 0, 0.5]], "relaxed_in": "r²SCAN+rVV10", "starting_structure": "a calculated one from the Alexandria database"}, "values": {"filled_shells": {"Ba 5p": {"electrons_per_atom": 6.0, "centre_eV": -13.96, "lower_mark_eV": -14.3, "upper_mark_eV": -13.7}, "Rh 4d": {"electrons_per_atom": 9.1, "centre_eV": -1.7, "lower_mark_eV": -2.1, "upper_mark_eV": -1.4}, "S 3p": {"electrons_per_atom": 5.5, "centre_eV": -3.59, "lower_mark_eV": -3.8, "upper_mark_eV": -3.4}}, "states_at_the_fermi_level_per_eV_per_atom": 0.53, "mean_states_per_eV_per_atom_in_ranges_from_the_fermi_level": {"−1.5 to 0 eV": 0.78, "−0.3 to 0 eV": 0.49, "0 to 0.3 eV": 0.65, "0 to 1.5 eV": 0.92}, "shares_at_the_fermi_level_percent": {"Ba 5d": 64, "Rh 4d": 4, "S 3p": 2, "the rest": 30}, "states_at_the_fermi_level_per_eV_per_atom_of_its_element": {"Ba 5d": 0.51, "Rh 4d": 0.09, "S 3p": 0.14}}, "ground_state": {"method": "r²SCAN+rVV10", "program": "our DFT code", "energy_above_hull_meV_per_atom": 39, "magnetic_order": "ferromagnetic", "kind_of_order_is_decided_in_this_method": false}, "notes_on_the_results": {"notes": ["Within 1.5 eV of the Fermi level the density of states, per eV and atom and averaged over about 0.1 eV, is highest (3.28) at the lower end of that range. Within 1.5 eV of the Fermi level it is lowest (0.27) at −0.65 eV."]}, "run_times": {"this_property": ["Our DFT code, r²SCAN+rVV10 single point with density of states, 4 runs (12 atoms, 9×9×9 k-mesh for the density of states, spin-polarised): from 96 s (5×5×5 k-mesh) to 2.8 min (8×8×8 k-mesh) on 16 vCPUs (AMD EPYC), summing to 8.8 min.", "Of these, the runs added for the analysis of the shells (methods run: r²SCAN+rVV10) used 70 vCPU-minutes.", "Of these, the runs added for the analysis of the Fermi level (methods run: r²SCAN+rVV10) used 71 vCPU-minutes.", "A calculation may also rest on runs that weren't added for it."]}}